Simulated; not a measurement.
{"formula": "Sc4TaRu5", "space_group": "P4/mmm", "property": "orbital make-up of the electronic states", "method": {"name": "r²SCAN, with Löwdin's projections of the states", "program": "our DFT code", "known_error": "In our tests on 61 crystals, our DFT code and VASP agreed within 0.05 eV on a centre and 1 point on a share nine times in ten, but another choice of orbitals often changes a share by 10 to 60% of itself, and typically moves a centre by 0.1 eV, or by 0.3 for an early metal's d and 0.7 for a metal's p."}, "notes": ["Our DFT code projects the states on free atoms' orbitals, made orthogonal by Löwdin's method, and our own script averages over energy, so counts and shares are approximate.", "A shell's centre is the mean energy of the middle 80% of its filled states, over all its element's atoms, and its marks are the means around their 10% and 90% points. Its count includes its share of the bonds, so a formally empty shell has one too.", "Energies are from the Fermi level, and states are counted down to −12 eV, or −17 for Sc 3d and Ta 5d. A shell may have gaps between its marks, so its centre is a mean and needn't be a level. Weight in a distant band can pull a mark far out, and the centre too.", "Densities of states are of both spins, and are converged to about 5%, except beside narrow peaks and in dips. Those at the Fermi level are averaged over about 0.1 eV, so beside a steep edge they take in its tail.", "The rest of the states lies in shells that aren't named, such as most elements' outer s, or in no orbital, as between the atoms. Most metals' empty p shells aren't projected on, so their neighbours' counts and shares take in part of that weight.", "The d shell of Sc is wide enough to take in part of the neighbours' states, so its weight in the filled states and at the Fermi level can be too high.", "These states are calculated without spin–orbit coupling, which would split Ta 5d."], "structure": {"cell": {"a": 3.175, "c": 16.036}, "sites": [["Sc", "2g", 0, 0, 0.2025], ["Sc", "2g", 0, 0, 0.4005], ["Ta", "1a", 0, 0, 0], ["Ru", "1d", 0.5, 0.5, 0.5], ["Ru", "2h", 0.5, 0.5, 0.0934], ["Ru", "2h", 0.5, 0.5, 0.2979]], "relaxed_in": "r²SCAN", "starting_structure": "a calculated one from the Alexandria database"}, "values": {"filled_shells": {"Sc 3d": {"electrons_per_atom": 1.8, "centre_eV": -1.86, "lower_mark_eV": -3.3, "upper_mark_eV": -0.4}, "Ta 5d": {"electrons_per_atom": 3.7, "centre_eV": -3.2, "lower_mark_eV": -4.7, "upper_mark_eV": -1.0}, "Ru 4d": {"electrons_per_atom": 7.5, "centre_eV": -1.99, "lower_mark_eV": -3.6, "upper_mark_eV": -0.6}}, "states_at_the_fermi_level_per_eV_per_atom": 0.49, "mean_states_per_eV_per_atom_in_ranges_from_the_fermi_level": {"−1.5 to 0 eV": 1.25, "−0.3 to 0 eV": 0.68, "0 to 0.3 eV": 0.4, "0 to 1.5 eV": 0.37}, "shares_at_the_fermi_level_percent": {"Ru 4d": 38, "Sc 3d": 31, "Ta 5d": 5, "the rest": 26}, "states_at_the_fermi_level_per_eV_per_atom_of_its_element": {"Sc 3d": 0.38, "Ta 5d": 0.25, "Ru 4d": 0.37}}, "ground_state": {"method": "r²SCAN", "program": "our DFT code", "energy_above_hull_meV_per_atom": 18, "magnetic_order": "none"}, "notes_on_the_results": {"notes": ["Within 1.5 eV of the Fermi level the density of states, per eV and atom and averaged over about 0.1 eV, is highest (1.68) at the lower end of that range. Within 1.5 eV of the Fermi level it is lowest (0.25) at +0.85 eV."]}, "run_times": {"this_property": ["Our DFT code, r²SCAN single point with density of states (10 atoms, 363 k-points, 1,764-point k-mesh for the density of states): 16 s on 16 vCPUs (AMD EPYC)."]}}